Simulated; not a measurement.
{"formula": "NbVC", "space_group": "P3m1", "property": "Bader charges", "method": {"name": "r²SCAN, with Bader's analysis of the density", "program": "our DFT code", "known_error": "In our tests on over 100 crystals, our DFT code's and VASP's mean charges of an element differed by 0.01 e in the median, and by about 0.3 e at most, in perchlorates, where our DFT code's match a calculation with all the electrons."}, "notes": ["A Bader charge is not an oxidation state: in a salt it's usually smaller, and in an alloy it also counts how the atoms share the space.", "Our own script averages the atoms' charges, and gives any maximum of the density on a bond between two like atoms of a non-metal or metalloid to those atoms.", "Electrons between the atoms, as in an electride, count as an atom's unless the density has a maximum there."], "values": {"mean_charges_e": {"Nb": 0.91, "V": 0.91, "C": -1.82}, "mean_basin_volumes_Å3": {"Nb": 15.0, "V": 11.4, "C": 11.0}}, "structure": {"cell": {"a": 3.017, "c": 4.756}, "sites": [["Nb", "1a", 0, 0, 0], ["V", "1b", "1/3", "2/3", 0.498], ["C", "1c", "2/3", "1/3", 0.7222]], "relaxed_in": "r²SCAN", "starting_structure": "a calculated one from the Alexandria database"}, "ground_state": {"method": "r²SCAN", "program": "our DFT code", "energy_above_hull_meV_per_atom": 74, "magnetic_order": "none"}, "run_times": {"this_property": ["Our DFT code, r²SCAN single point with Bader charges (3 atoms, 6,776 k-points): 38 s on 4 vCPUs (AMD EPYC)."]}}